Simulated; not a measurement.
{"formula": "InGa3N4", "space_group": "P-43m", "property": "phonon spectrum", "method": {"name": "harmonic phonons by finite displacements in r²SCAN", "program": "The DFT code for the forces and phonopy 4.13 for the interpolation, with our own scripts for the force constants and sums", "known_error": "In our tests of r²SCAN on insulators without moments, the highest optical frequency at Γ, without any longitudinal shift, was typically 1.3% from the measured one (91 crystals) and the entropy at 298 K 1.2% (62), with nine in ten within about 6 and 4%, but one soft polar mode was 30% too low."}, "notes": ["The force constants are from frozen waves at 6 distinct wavevectors, on a superlattice that is at least 16 Å across.", "The LO–TO splitting is from Born charges and ε∞ found by perturbation theory with r²SCAN.", "The optical frequencies at Γ are without the shift of the longitudinal modes.", "The sums over the modes are given whether or not the crystal survives to each temperature, and leave out anharmonicity and thermal expansion.", "An instability between the calculated wavevectors could be missed, as could a weak one to a uniform strain.", "The Debye temperature is that of a Debye spectrum with the same mean frequency, and can lie far from the usual one, which rests on the sound waves.", "The dispersion's lines are in the reciprocal axes of the conventional cell, and run from Γ up to the wave that doubles the primitive cell. A point with * is interpolated, which is least sure for the lowest branches, and can make a real mode imaginary. At ζ = 0 the longitudinal modes have their shift for that direction.", "The remaining notes are on the crystal's structure and ground state.", "The gap in r²SCAN is typically 20 to 30% too narrow, by our tests."], "values": {"has_imaginary_modes": false, "highest_frequency_cm-1": 690, "optical_frequencies_at_gamma_cm-1": [153, 153, 153, 191, 191, 191, 317, 317, 317, 516, 516, 516, 564, 564, 564, 597, 597, 597, 646, 646, 671], "highest_longitudinal_frequency_at_gamma_cm-1": 688, "frequencies_at_zone_boundary_cm-1": {"R": [103, 103, 103, 128, 128, 139, 139, 139, 308, 308, 308, 323, 525, 525, 525, 537, 537, 558, 558, 558, 658, 658, 658, 675], "X": [117, 117, 144, 144, 163, 203, 211, 221, 221, 224, 278, 278, 540, 540, 555, 555, 602, 602, 605, 615, 623, 652, 676, 684], "M": [117, 117, 139, 145, 160, 203, 203, 203, 254, 254, 261, 276, 516, 547, 547, 550, 586, 600, 602, 602, 650, 650, 664, 674]}, "dispersion_cm-1": {"(ζ, 0, 0)": {"ζ = 0": [0, 0, 0, 153, 153, 153, 191, 191, 191, 317, 317, 317, 516, 516, 564, 564, 564, 597, 597, 597, 646, 646, 671, 688], "ζ = 1/8*": [38, 38, 56, 155, 155, 156, 193, 193, 193, 310, 313, 313, 519, 519, 564, 564, 568, 598, 598, 599, 643, 647, 670, 687], "ζ = 1/4*": [73, 73, 110, 156, 156, 164, 198, 200, 200, 289, 301, 301, 526, 526, 564, 564, 580, 599, 599, 604, 637, 650, 670, 684], "ζ = 3/8*": [102, 102, 150, 150, 153, 179, 201, 213, 213, 258, 287, 287, 534, 534, 559, 559, 595, 601, 601, 611, 629, 652, 674, 684], "ζ = 1/2": [117, 117, 144, 144, 163, 203, 211, 221, 221, 224, 278, 278, 540, 540, 555, 555, 602, 602, 605, 615, 623, 652, 676, 684]}, "(ζ, ζ, 0)": {"ζ = 0": [0, 0, 0, 153, 153, 153, 191, 191, 191, 317, 317, 317, 516, 516, 564, 564, 564, 597, 597, 597, 646, 646, 671, 688], "ζ = 1/8*": [38, 59, 86, 153, 157, 161, 190, 193, 200, 304, 308, 309, 516, 522, 564, 564, 571, 597, 598, 602, 643, 646, 670, 689], "ζ = 1/4": [72, 106, 149, 153, 163, 180, 183, 198, 221, 275, 287, 290, 519, 538, 557, 563, 580, 592, 600, 616, 640, 649, 669, 685], "ζ = 3/8*": [101, 127, 147, 150, 162, 180, 202, 218, 236, 257, 270, 277, 520, 547, 552, 557, 576, 592, 601, 617, 645, 650, 667, 677], "ζ = 1/2": [117, 117, 139, 145, 160, 203, 203, 203, 254, 254, 261, 276, 516, 547, 547, 550, 586, 600, 602, 602, 650, 650, 664, 674]}, "(ζ, ζ, ζ)": {"ζ = 0": [0, 0, 0, 153, 153, 153, 191, 191, 191, 317, 317, 317, 516, 516, 564, 564, 564, 597, 597, 597, 646, 646, 671, 688], "ζ = 1/8*": [52, 52, 113, 153, 153, 168, 186, 200, 200, 301, 301, 307, 519, 519, 560, 570, 570, 599, 599, 602, 645, 645, 670, 690], "ζ = 1/4*": [90, 90, 146, 146, 162, 172, 206, 206, 222, 277, 277, 295, 529, 529, 547, 567, 567, 597, 597, 604, 646, 646, 668, 683], "ζ = 3/8*": [105, 105, 131, 135, 135, 152, 165, 165, 286, 293, 293, 309, 531, 531, 532, 553, 553, 569, 569, 579, 654, 654, 662, 675], "ζ = 1/2": [103, 103, 103, 128, 128, 139, 139, 139, 308, 308, 308, 323, 525, 525, 525, 537, 537, 558, 558, 558, 658, 658, 658, 675]}}, "density_of_states": {"bin_width_cm-1": 40, "percent_of_modes": [0, 1, 7, 12, 9, 7, 7, 7, 0, 0, 0, 0, 1, 14, 13, 7, 13, 2]}, "mean_frequency_cm-1": 395, "mean_frequency_by_element_cm-1": {"In": 175, "Ga": 232, "N": 572}, "debye_temperature_of_the_mean_frequency_K": 757, "widest_gap_cm-1": 193, "branch_groups": [{"branches": 12, "range_cm-1": [0, 323], "kinetic_energy_percent": {"Ga": 70, "In": 24}}, {"branches": 12, "range_cm-1": [516, 690], "kinetic_energy_percent": {"N": 94}}], "zero_point_energy_meV_per_atom": 73.4, "vibrational_free_energy_meV_per_atom": {"50 K": 73, "100 K": 72, "200 K": 64, "298 K": 49, "600 K": -31, "1000 K": -191}, "vibrational_entropy_J_per_K_mol_atoms": {"50 K": 0.9, "100 K": 4.2, "200 K": 11.3, "298 K": 17.7, "600 K": 32.2, "1000 K": 44.2}, "isochoric_heat_capacity_J_per_K_mol_atoms": {"50 K": 2.5, "100 K": 7.2, "200 K": 13.8, "298 K": 18.1, "600 K": 22.8, "1000 K": 24.1}, "isochoric_specific_heat_at_298_K_J_per_g_K": 0.38, "mean_on_site_force_constant_N_per_m": {"In": 294, "Ga": 273, "N": 281}, "rms_displacement_along_one_axis_at_298_K_Å": {"In": 0.063, "Ga": 0.061, "N": 0.065}, "rms_displacement_along_one_axis_at_0_K_Å": {"In": 0.032, "Ga": 0.036, "N": 0.049}}, "structure": {"cell": {"a": 4.623}, "sites": [["In", "1a", 0, 0, 0], ["Ga", "3c", 0, 0.5, 0.5], ["N", "4e", 0.2645, 0.2645, 0.2645]], "relaxed_in": "r²SCAN", "starting_structure": "a calculated one from the Alexandria database"}, "ground_state": {"method": "r²SCAN", "program": "dft", "energy_above_hull_meV_per_atom": 55, "magnetic_order": "none"}, "notes_on_the_results": {"notes": ["The zone's boundary is listed only where a wave doubles the cell. The softest mode there has 75% of its kinetic energy on In and 17% on Ga. In moves furthest."]}, "run_times": {"this_property": ["r²SCAN single point, 5 runs (8 atoms, 256 k-points): 9 to 21 s each on 4 vCPUs (AMD EPYC), summing to 93 s.", "r²SCAN single point, 24 runs: from 8 s (16 atoms, 128 k-points) to 26 s (32 atoms, 64 k-points) on 16 vCPUs (AMD EPYC), summing to 7.6 min.", "r²SCAN DFPT permittivity and Born charges with their ground state (8 atoms, 256 k-points, further k-points of its own for the field's response): 35 s on 4 vCPUs (AMD EPYC).", "phonopy, phonon spectrum and thermal properties from given force constants (8 atoms): 2 s on 4 vCPUs (AMD EPYC).", "phonopy, phonon density of states from given force constants (8 atoms): 2 s on 4 vCPUs (AMD EPYC).", "phonopy, phonon dispersion from given force constants (8 atoms): 2 s on 4 vCPUs (AMD EPYC).", "Together these used 2.2 vCPU-hours."]}}